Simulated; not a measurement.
{"formula": "K3U2ZrO9", "space_group": "P3m1", "property": "effective masses", "method": {"name": "r²SCAN+U without spin–orbit coupling or phonons, as the bare bands' conductivity masses, averaged over each edge's carriers at 300 K", "program": "The DFT code and BoltzTraP2 26.3.1"}, "notes": ["A carrier's mass is the harmonic mean over directions.", "The distance to the next band is the least at one k-point, among the states within 0.1 eV of the edge.", "A density-of-states mass is that of one band with both spins which would hold as many carriers.", "The moments are held in their order, which a real crystal may have lost at 300 K. Another order, even of nearly the same energy, can halve or double a heavy mass.", "Values are capped at 50 mₑ. A heavier mass is only rough, and the interpolation's noise can make it far too light.", "These masses can depend strongly on the U, and with the same U two codes differed by a quarter in one of our tests. Real carriers in such a crystal may hop as small polarons, which are left out.", "In reality an actinide's 5f bands are much changed by spin–orbit coupling and by correlation, which are left out, so the figures for any edge that is made of them are only a rough guide.", "The remaining notes are on the crystal's structure and ground state.", "The ground state's moments on uranium are the spins alone, without the orbital moments that spin–orbit coupling brings. The real moments on uranium, and their order, may be quite different, or they may vanish.", "In our tests on UO₂, CeO₂ and CeF₃, the gap in r²SCAN+U was about 1 to 3 eV too narrow (against the measured gaps in Chen and Kaltsoyannis, J. Phys. Chem. C 126, 11426, 2022; Lukens et al., Chemical Science, 2023; and Itoh et al., Journal of Luminescence, 2009).", "With spin–orbit coupling a gap in r²SCAN+U is usually too narrow, so it needn't be nearer the real one than the gap without.", "r²SCAN+U can choose the wrong magnetic order, or give one to a crystal that really has none.", "With a U, an order of the f orbitals can distort a crystal far more than it really does."], "caution": "Some of these results are doubtful; see the notes after them.", "structure": {"cell": {"a": 5.982, "c": 7.337}, "sites": [["K", "1a", 0, 0, 0], ["K", "1b", "1/3", "2/3", 0.3264], ["K", "1c", "2/3", "1/3", 0.6634], ["U", "1a", 0, 0, 0.488], ["U", "1b", "1/3", "2/3", 0.8366], ["Zr", "1c", "2/3", "1/3", 0.1669], ["O", "3d", 0.1697, 0.8303, 0.6666], ["O", "3d", 0.4988, 0.5012, 0.9941], ["O", "3d", 0.8317, 0.1683, 0.3252]], "relaxed_in": "r²SCAN+U (U = 1 eV on uranium)", "starting_structure": "a calculated one from the Alexandria database"}, "values": {"electron_mass_mₑ": "over 50", "electron_masses_by_direction_mₑ": {"in the ab plane": "over 50", "along c": "over 50"}, "electron_density_of_states_mass_mₑ": 28, "effective_density_of_conduction_states_at_300_K_per_cm3": 3.7e+21, "conduction_bottom_at": "A", "distance_to_the_next_conduction_band_of_its_spin_eV": 0.44, "distance_to_the_conduction_bottom_of_the_other_spin_eV": 0.03, "hole_mass_mₑ": "over 50", "hole_masses_by_direction_mₑ": {"in the ab plane": "over 50", "along c": "over 50"}, "hole_density_of_states_mass_mₑ": 26, "effective_density_of_valence_states_at_300_K_per_cm3": 3.3e+21, "valence_top_at": "K", "distance_to_the_next_valence_band_of_its_spin_eV": 1.11, "distance_to_the_valence_top_of_the_other_spin_eV": 1.07}, "ground_state": {"method": "r²SCAN+U", "program": "dft", "energy_above_hull_meV_per_atom": 5, "magnetic_order": "ferromagnetic", "kind_of_order_is_decided_in_this_method": false}, "notes_on_the_results": {"notes": ["Electrons, whose edge lies at A: 1500 mₑ in the ab plane and 290 along c, with a harmonic mean of 620. Their density-of-states mass, that of one band with both spins which would hold as many carriers as all their valleys do, is 28.1 mₑ. At the edge's own wavevector, the next band of its spin lies 0.48 eV higher. Among the states within 0.1 eV of the edge, that vertical distance falls to about 0.44 eV. The other spin's edge lies about 0.03 eV higher.", "Holes, whose edge lies at K: 1900 mₑ in the ab plane and 380 along c, with a harmonic mean of 810. Their density-of-states mass, that of one band with both spins which would hold as many carriers as all their valleys do, is 26.1 mₑ. At the edge's own wavevector, the next band of its spin lies 1.11 eV lower. Among the states within 0.1 eV of the edge, that vertical distance is no smaller. The other spin's edge lies about 1.07 eV lower.", "The gap of these bands, 1.41 eV, is well under HSE06's, 2.84, so their edges may be other states than the real ones, or have other shapes.", "The remaining notes are on the crystal's structure and ground state.", "The crystal's relaxation began in space group P-3m1 with 15 atoms in the primitive cell, and didn't keep that symmetry.", "The magnetic order is undecided, since the lowest states are too close to rank with confidence."], "on_the_method": {"known_error": "We have no test on magnets or on bands as narrow as its electrons' and holes', whose masses depend strongly on the functional and the U, and whose real carriers often hop as small polarons."}}, "run_times": {"this_property": ["r²SCAN+U single point with band energies, 4 runs (15 atoms, 240 k-points, spin-polarised): from 39 s (bands at 40 k-points) to 68 s (bands at 320 k-points) on 16 vCPUs, summing to 3.6 min.", "BoltzTraP2, band interpolation and Boltzmann transport (15 atoms, 7 bands, 38 irreducible k-points): 8 s on 4 vCPUs (Intel Xeon).", "Together these used 59 vCPU-minutes."]}}